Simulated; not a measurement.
{"material": "ScRh₃ on 6H-SiC(000-1)", "family": "contacts to silicon carbide", "design": {"semiconductor": "6H-SiC", "face": "(000-1)", "contact": "ScRh3"}, "name": "ScRh₃ on 6H-SiC(000-1)", "semiconductor": "6H-SiC", "semiconductor_face": "(000-1)", "contact": "ScRh3", "contact_structure": "relaxed from COD 2310176", "contact_space_group": "Pm-3m", "spin": "none, so any magnetic order is left out", "terminating_element": null, "segregated_element": null, "method": "Periodic cells of alternating semiconductor and contact, each with two interfaces and its own orientation of the contact, which takes the strain. The learned potential PET-MAD chose each cell's endings and arrangement. Our DFT code then relaxed all but the semiconductor's middle in r²SCAN (PAW, 480 eV). A barrier joins r²SCAN's Fermi level to the bulk's HSE06 band edges through the electrostatic potential in that middle, with spin–orbit coupling in the valence edge. It is the named face's, and the interface energy is the mean of that face's and the opposite one's. The interface energy is against the bulk semiconductor and the strained contact, whose strain energy is the learned potential's, at the chemical potentials given, which are in the middle of any range that is left free, and against the pure element for any added atoms. That with no reservoir has each cell at the potentials that favour it least, of those that the two crystals allow. A relaxation has settled once its forces are under 0.12 eV/Å and the next step promises under 0.03 eV, or once they are under 0.35 eV/Å and two steps have gained under 0.03 eV.", "check_against_measurements": {"summary": "This method failed its comparison with measurements on such contacts. Against 8 published barriers of cleanly laid or reacted contacts on bare 6H-SiC, it was 0.39 eV off (root mean square), and 0.18 eV too high on average. Seven more, on oxygen-covered 3C-SiC, were 0.71 eV too low. Over all 15, the difference between two contacts was 0.51 eV off, which is worse than the 0.41 eV of predicting none, and had the right sign in only 12 of 23 pairs that differ by 0.2 eV or more. Most compounds, and interface energies, are unchecked. The calculated gaps are 0.11 to 0.14 eV under the measured ones in Hara's thesis (Kyoto University). So these values are this method's, and aren't known to be a real contact's.", "properties": {}}, "notes": ["on this polar face the barrier is rough, as the potential's slope in the semiconductor's middle is followed in a straight line to the face", "every interface is clean and at 0 K; the search lets the outer 3 to 4 Å of each crystal mix, which for a reactive metal can take up most or all of the contact, as that may be only 11 Å thick", "the search is short and can miss the lowest arrangement, and the barriers have no image lowering or band bending", "the k-mesh is shifted to leave out the zone's centre, so states at a band's very edge aren't sampled; a negative barrier means that the Fermi level lies in the band, and its size is rough", "VASP supplied the band edges' small steps from the k-mesh to the true extrema, and the spin–orbit shift", "the search could add or remove outer atoms, so the element that meets the contact needn't be the one that usually ends this face"], "caution": "Some of these results are doubtful; see the notes after them.", "electron_barrier_eV": 1.32, "hole_barrier_eV": 1.59, "hse06_band_gap_eV": 2.91, "interface_energy_J_per_m2": 0.31, "interface_energy_with_no_reservoir_J_per_m2": 0.72, "values_are": "means over the cells", "cells_without_a_result": 0, "barrier_standard_error_eV": 0.43, "barrier_standard_error_is": "from these cells' scatter", "chemical_potentials_against_the_elements_eV": {"Si": -0.36, "C": -0.36, "Sc": -1.31, "Rh": -0.44}, "cells": [{"contact_face": "(100)", "contact_strains_percent": [0.5, -3.3], "area_angstrom2": 73.8, "formula": "C72Rh59Sc20Si83", "electron_barrier_eV": 0.89, "hole_barrier_eV": 2.02, "interface_energy_J_per_m2": 0.51, "rough_electron_barrier_at_the_opposite_face_eV": 0.95, "k_mesh": [6, 2, 1], "largest_force_eV_per_angstrom": 0.081, "relaxation_settled": true, "thickest_mixed_layer_angstrom": 2.2, "contact_atoms": 79, "contact_atoms_over_3.6_angstrom_from_the_semiconductors": 46, "structure_from_the_learned_potential": {"lattice_angstrom": [[4.615, 2.664, 0.0], [-9.23, 10.658, 0.0], [-1.733, 4.816, 38.049]], "species": ["Rh", "Rh", "Rh", "Rh", "Rh", "Rh", "Rh", "Rh", "Rh", "Rh", "Si", "Sc", "Sc", "Sc", "Sc", "Rh", "Sc", "Rh", "Rh", "Rh", "Rh", "Si", "Si", "Si", "Si", "Si", "Si", "Si", "Si", "Si", "C", "C", "C", "C", "C", "C", "C", "C", "C", "Si", "Si", "Si", "Si", "Si", "Si", "Si", "Si", "Si", "C", "C", "C", "C", "C", "C", "C", "C", "C", "Si", "Si", "Si", "Si", "Si", "Si", "Si", "Si", "Si", "C", "C", "C", "C", "C", "C", "C", "C", "C", "Si", "Si", "Si", "Si", "Si", "Si", "Si", "Si", "Si", "C", "C", "C", "C", "C", "C", "C", "C", "C", "Si", "Si", "Si", "Si", "Si", "Si", "Si", "Si", "Si", "C", "C", "C", "C", "C", "C", "C", "C", "C", "Si", "Si", "Si", "Si", "Si", "Si", "Si", "Si", "Si", "C", "C", "C", "C", "C", "C", "C", "C", "C", "Si", "Si", "Si", "Si", "Si", "Si", "Si", "Si", "Si", "C", "C", "C", "C", "C", "C", "C", "C", "C", "Si", "Si", "Si", "Si", "Si", "Si", "Si", "Si", "Si", "C", "C", "C", "C", "C", "C", "C", "C", "C", "Si", "Si", "Si", "Si", "Si", "Si", "Si", "Si", "Si", "Rh", "Rh", "Rh", "Rh", "Rh", "Rh", "Rh", "Rh", "Rh", "Si", "Rh", "Rh", "Rh", "Sc", "Sc", "Sc", "Rh", "Rh", "Sc", "Sc", "Rh", "Rh", "Rh", "Rh", "Rh", "Rh", "Rh", "Rh", "Rh", "Rh", "Sc", "Sc", "Sc", "Sc", "Sc", "Rh", "Rh", "Rh", "Rh", "Rh", "Rh", "Rh", "Rh", "Rh", "Rh", "Rh", "Rh", "Rh", "Rh", "Rh", "Sc", "Sc", "Sc", "Sc", "Sc", "Rh", "Rh", "Rh", "Rh", "Rh"], "cartesian_positions_angstrom": [[-0.21, 6.925, -14.785], [1.118, 4.616, -14.77], [-1.24, 3.295, -14.768], [-5.154, 10.174, -14.802], [-2.95, 11.391, -14.795], [-2.589, 5.589, -14.75], [-3.908, 7.904, -14.702], [-1.507, 9.246, -14.694], [2.438, 2.334, -14.53], [-0.032, 0.957, -14.493], [-7.195, 10.824, -14.144], [-2.02, 7.397, -12.929], [-4.76, 11.954, -12.847], [0.433, 3.034, -12.798], [-3.009, 3.715, -12.797], [-0.782, 5.199, -12.688], [-5.891, 8.7, -12.724], [-3.359, 9.682, -12.59], [-4.492, 6.337, -12.174], [3.121, 3.614, -12.047], [-7.6, 11.471, -11.951], [-1.468, 4.519, -10.482], [-0.06, 7.067, -10.482], [-1.644, 9.71, -10.464], [-4.514, 9.777, -10.448], [1.526, 4.458, -10.43], [-7.671, 9.753, -10.361], [3.081, 1.783, -10.325], [-0.001, 1.767, -10.299], [-3.143, 7.105, -10.291], [-3.063, 3.586, -9.879], [-6.118, 8.858, -9.847], [-4.682, 6.182, -9.805], [0.012, 3.556, -9.772], [-4.605, 11.55, -9.771], [-1.574, 6.241, -9.732], [3.062, 3.563, -9.732], [-7.686, 11.54, -9.688], [-3.096, 8.856, -9.655], [-3.075, 3.569, -7.931], [-6.137, 8.87, -7.907], [0.004, 3.559, -7.874], [-1.543, 6.227, -7.857], [-4.611, 11.547, -7.864], [-4.632, 6.208, -7.878], [3.068, 3.563, -7.843], [-7.686, 11.54, -7.822], [-3.076, 8.879, -7.808], [0.011, 5.337, -7.276], [-3.085, 5.328, -7.272], [-1.545, 2.681, -7.271], [-6.142, 10.644, -7.258], [-3.068, 10.672, -7.254], [-4.623, 7.98, -7.249], [4.608, 2.667, -7.245], [1.538, 2.666, -7.242], [-1.535, 7.992, -7.225], [-6.146, 10.65, -5.35], [-4.62, 7.989, -5.346], [-3.071, 10.665, -5.35], [-3.079, 5.326, -5.359], [-1.532, 7.992, -5.336], [-1.542, 2.674, -5.358], [0.006, 5.333, -5.364], [-0.002, 0.0, -5.342], [1.538, 2.667, -5.342], [1.542, 0.885, -4.726], [-6.152, 8.881, -4.718], [-4.614, 11.546, -4.724], [-4.611, 6.216, -4.718], [-3.078, 8.884, -4.726], [1.538, 6.218, -4.726], [-1.537, 6.212, -4.728], [3.076, 3.559, -4.725], [-0.001, 3.557, -4.729], [1.538, 0.888, -2.831], [-6.153, 8.882, -2.831], [-4.615, 11.546, -2.831], [-4.615, 6.217, -2.831], [-3.077, 8.882, -2.831], [1.538, 6.217, -2.831], [-1.538, 6.217, -2.831], [3.077, 3.553, -2.831], [0.0, 3.553, -2.831], [0.0, 1.776, -2.204], [-7.692, 9.77, -2.204], [-6.153, 12.434, -2.204], [-1.538, 9.77, -2.204], [-4.615, 9.77, -2.204], [0.0, 7.105, -2.204], [-3.077, 7.105, -2.204], [1.538, 4.441, -2.204], [-1.538, 4.441, -2.204], [0.0, 1.776, -0.317], [-7.692, 9.77, -0.317], [-6.153, 12.434, -0.317], [-1.538, 9.77, -0.317], [-4.615, 9.77, -0.317], [0.0, 7.105, -0.317], [-3.077, 7.105, -0.317], [1.538, 4.441, -0.317], [-1.538, 4.441, -0.317], [-6.153, 10.658, 0.307], [-4.615, 7.993, 0.307], [-3.077, 10.658, 0.307], [-3.077, 5.329, 0.307], [-1.538, 7.993, 0.307], [-1.538, 2.664, 0.307], [0.0, 5.329, 0.307], [0.0, 0.0, 0.307], [1.538, 2.664, 0.307], [-6.153, 10.658, 2.2], [-4.615, 7.993, 2.2], [-3.077, 10.658, 2.2], [-3.077, 5.329, 2.2], [-1.538, 7.993, 2.2], [-1.538, 2.664, 2.2], [0.0, 5.329, 2.2], [0.0, 0.0, 2.2], [1.538, 2.664, 2.2], [0.0, 1.776, 2.831], [-7.692, 9.77, 2.831], [-6.153, 12.434, 2.831], [-1.538, 9.77, 2.831], [-4.615, 9.77, 2.831], [0.0, 7.105, 2.831], [-3.077, 7.105, 2.831], [1.538, 4.441, 2.831], [-1.538, 4.441, 2.831], [-0.009, 1.773, 4.711], [-7.696, 9.764, 4.708], [-6.153, 12.433, 4.731], [-1.54, 9.77, 4.706], [-4.608, 9.758, 4.719], [-0.004, 7.112, 4.712], [-3.066, 7.095, 4.714], [1.53, 4.449, 4.721], [-1.54, 4.435, 4.71], [1.526, 0.88, 5.334], [-6.16, 8.882, 5.334], [-4.604, 11.528, 5.367], [-4.619, 6.231, 5.339], [-3.058, 8.863, 5.353], [1.528, 6.237, 5.357], [-1.523, 6.201, 5.349], [3.065, 3.566, 5.374], [-0.006, 3.544, 5.34], [1.514, 0.871, 7.206], [-6.169, 8.888, 7.208], [-0.006, 3.535, 7.216], [-4.62, 6.257, 7.216], [-1.497, 6.178, 7.234], [-3.025, 8.837, 7.24], [-3.101, 3.609, 7.246], [-4.601, 11.496, 7.262], [3.037, 3.582, 7.273], [-4.648, 13.301, 7.842], [-6.186, 10.654, 7.84], [1.509, 2.628, 7.842], [-4.628, 8.058, 7.837], [-3.095, 5.434, 7.871], [-1.453, 7.923, 7.872], [0.057, 5.269, 7.881], [-3.012, 10.586, 7.897], [-1.576, 2.755, 7.897], [-4.932, 13.096, 9.686], [-6.273, 10.911, 9.707], [-4.755, 8.375, 9.69], [1.653, 2.419, 9.71], [-3.281, 5.889, 9.732], [-1.165, 7.537, 9.738], [-1.796, 3.224, 9.761], [0.314, 4.946, 9.762], [-2.728, 10.213, 9.784], [-2.962, 8.12, 11.048], [0.909, 6.736, 11.057], [-1.481, 5.559, 11.098], [2.412, 4.085, 11.124], [-4.412, 10.981, 11.143], [-5.171, 6.6, 11.104], [-6.386, 9.124, 11.184], [-8.11, 11.295, 11.209], [-0.064, 3.079, 11.21], [3.527, 2.143, 11.983], [-2.356, 9.834, 13.236], [-3.362, 6.125, 13.22], [0.322, 5.031, 13.282], [-1.994, 3.691, 13.313], [-1.03, 7.408, 13.285], [-4.686, 8.578, 13.322], [-6.11, 11.006, 13.42], [-0.632, 1.262, 13.435], [-3.628, 12.192, 13.569], [1.53, 2.691, 13.604], [-2.87, 7.965, 15.288], [0.797, 6.915, 15.296], [3.558, 2.125, 15.427], [-6.494, 9.006, 15.383], [-0.206, 3.215, 15.428], [-4.225, 10.351, 15.363], [-5.177, 6.635, 15.283], [2.14, 4.547, 15.401], [1.25, 0.791, 15.443], [-1.517, 5.582, 15.289], [-4.69, 8.478, 17.336], [-1.04, 7.442, 17.315], [1.694, 2.683, 17.38], [-3.79, 12.219, 17.33], [-2.013, 3.75, 17.381], [-2.387, 9.806, 17.326], [-3.347, 6.11, 17.317], [-0.619, 1.349, 17.378], [-6.092, 10.888, 17.328], [0.301, 5.086, 17.366], [-2.869, 7.965, 19.339], [0.783, 6.924, 19.38], [3.587, 2.082, 19.276], [-6.56, 9.033, 19.301], [-0.16, 3.206, 19.37], [-4.247, 10.37, 19.3], [-5.188, 6.633, 19.343], [2.158, 4.543, 19.376], [1.282, 0.756, 19.273], [-1.525, 5.589, 19.381], [-4.736, 8.543, 21.248], [-1.054, 7.453, 21.362], [1.736, 2.608, 21.228], [-3.791, 12.237, 21.284], [-2.006, 3.745, 21.407], [-2.43, 9.876, 21.322], [-3.365, 6.138, 21.382], [-0.543, 1.222, 21.229], [-6.1, 10.919, 21.292], [0.307, 5.061, 21.418]]}, "structure_relaxed_in_r2scan": {"lattice_angstrom": [[4.615, 2.664, 0.0], [-9.23, 10.658, 0.0], [-1.665, 4.844, 38.062]], "species": ["Rh", "Rh", "Rh", "Rh", "Rh", "Rh", "Rh", "Rh", "Rh", "Rh", "Si", "Sc", "Sc", "Sc", "Sc", "Rh", "Sc", "Rh", "Rh", "Rh", "Rh", "Si", "Si", "Si", "Si", "Si", "Si", "Si", "Si", "Si", "C", "C", "C", "C", "C", "C", "C", "C", "C", "Si", "Si", "Si", "Si", "Si", "Si", "Si", "Si", "Si", "C", "C", "C", "C", "C", "C", "C", "C", "C", "Si", "Si", "Si", "Si", "Si", "Si", "Si", "Si", "Si", "C", "C", "C", "C", "C", "C", "C", "C", "C", "Si", "Si", "Si", "Si", "Si", "Si", "Si", "Si", "Si", "C", "C", "C", "C", "C", "C", "C", "C", "C", "Si", "Si", "Si", "Si", "Si", "Si", "Si", "Si", "Si", "C", "C", "C", "C", "C", "C", "C", "C", "C", "Si", "Si", "Si", "Si", "Si", "Si", "Si", "Si", "Si", "C", "C", "C", "C", "C", "C", "C", "C", "C", "Si", "Si", "Si", "Si", "Si", "Si", "Si", "Si", "Si", "C", "C", "C", "C", "C", "C", "C", "C", "C", "Si", "Si", "Si", "Si", "Si", "Si", "Si", "Si", "Si", "C", "C", "C", "C", "C", "C", "C", "C", "C", "Si", "Si", "Si", "Si", "Si", "Si", "Si", "Si", "Si", "Rh", "Rh", "Rh", "Rh", "Rh", "Rh", "Rh", "Rh", "Rh", "Si", "Rh", "Rh", "Rh", "Sc", "Sc", "Sc", "Rh", "Rh", "Sc", "Sc", "Rh", "Rh", "Rh", "Rh", "Rh", "Rh", "Rh", "Rh", "Rh", "Rh", "Sc", "Sc", "Sc", "Sc", "Sc", "Rh", "Rh", "Rh", "Rh", "Rh", "Rh", "Rh", "Rh", "Rh", "Rh", "Rh", "Rh", "Rh", "Rh", "Rh", "Sc", "Sc", "Sc", "Sc", "Sc", "Rh", "Rh", "Rh", "Rh", "Rh"], "cartesian_positions_angstrom": [[-0.267, 6.917, -14.803], [1.053, 4.602, -14.797], [-1.276, 3.256, -14.769], [-5.185, 10.163, -14.834], [-3.009, 11.45, -14.836], [-2.636, 5.563, -14.765], [-4.004, 7.841, -14.691], [-1.618, 9.24, -14.736], [2.416, 2.362, -14.56], [-0.025, 0.934, -14.572], [-7.183, 10.857, -14.109], [-2.067, 7.386, -12.96], [-4.752, 11.938, -12.826], [0.405, 3.024, -12.804], [-3.037, 3.69, -12.819], [-0.812, 5.178, -12.702], [-5.955, 8.679, -12.711], [-3.431, 9.679, -12.628], [-4.533, 6.327, -12.06], [3.118, 3.62, -12.046], [-7.597, 11.462, -11.945], [-1.473, 4.513, -10.494], [-0.058, 7.05, -10.488], [-1.641, 9.715, -10.45], [-4.507, 9.766, -10.459], [1.526, 4.459, -10.442], [-7.666, 9.749, -10.357], [3.084, 1.769, -10.322], [0.004, 1.768, -10.3], [-3.113, 7.104, -10.28], [-3.06, 3.58, -9.865], [-6.115, 8.858, -9.832], [-4.664, 6.176, -9.792], [0.013, 3.559, -9.766], [-4.598, 11.537, -9.756], [-1.56, 6.23, -9.715], [3.063, 3.558, -9.739], [-7.687, 11.537, -9.673], [-3.084, 8.849, -9.647], [-3.068, 3.57, -7.935], [-6.133, 8.871, -7.908], [0.013, 3.559, -7.877], [-1.535, 6.229, -7.854], [-4.606, 11.546, -7.865], [-4.625, 6.208, -7.887], [3.075, 3.563, -7.851], [-7.682, 11.543, -7.823], [-3.069, 8.876, -7.812], [0.018, 5.338, -7.267], [-3.079, 5.33, -7.263], [-1.537, 2.679, -7.265], [-6.139, 10.645, -7.247], [-3.063, 10.669, -7.244], [-4.617, 7.98, -7.242], [4.613, 2.667, -7.238], [1.545, 2.67, -7.233], [-1.526, 7.994, -7.215], [-6.145, 10.651, -5.35], [-4.618, 7.987, -5.348], [-3.07, 10.665, -5.35], [-3.077, 5.328, -5.36], [-1.529, 7.994, -5.337], [-1.539, 2.673, -5.36], [0.01, 5.333, -5.363], [-0.002, 0.001, -5.344], [1.541, 2.669, -5.344], [1.543, 0.887, -4.721], [-6.149, 8.881, -4.714], [-4.613, 11.547, -4.718], [-4.609, 6.216, -4.712], [-3.076, 8.883, -4.721], [1.541, 6.22, -4.722], [-1.535, 6.213, -4.724], [3.078, 3.559, -4.719], [0.001, 3.556, -4.724], [1.538, 0.888, -2.831], [-6.153, 8.882, -2.831], [-4.615, 11.546, -2.831], [-4.615, 6.217, -2.831], [-3.077, 8.882, -2.831], [1.538, 6.217, -2.831], [-1.538, 6.217, -2.831], [3.077, 3.553, -2.831], [0.0, 3.553, -2.831], [0.0, 1.776, -2.204], [-7.692, 9.77, -2.204], [-6.153, 12.434, -2.204], [-1.538, 9.77, -2.204], [-4.615, 9.77, -2.204], [0.0, 7.105, -2.204], [-3.077, 7.105, -2.204], [1.538, 4.441, -2.204], [-1.538, 4.441, -2.204], [0.0, 1.776, -0.317], [-7.692, 9.77, -0.317], [-6.153, 12.434, -0.317], [-1.538, 9.77, -0.317], [-4.615, 9.77, -0.317], [0.0, 7.105, -0.317], [-3.077, 7.105, -0.317], [1.538, 4.441, -0.317], [-1.538, 4.441, -0.317], [-6.153, 10.658, 0.307], [-4.615, 7.993, 0.307], [-3.077, 10.658, 0.307], [-3.077, 5.329, 0.307], [-1.538, 7.993, 0.307], [-1.538, 2.664, 0.307], [0.0, 5.329, 0.307], [0.0, 0.0, 0.307], [1.538, 2.664, 0.307], [-6.153, 10.658, 2.2], [-4.615, 7.993, 2.2], [-3.077, 10.658, 2.2], [-3.077, 5.329, 2.2], [-1.538, 7.993, 2.2], [-1.538, 2.664, 2.2], [0.0, 5.329, 2.2], [0.0, 0.0, 2.2], [1.538, 2.664, 2.2], [0.0, 1.776, 2.831], [-7.692, 9.77, 2.831], [-6.153, 12.434, 2.831], [-1.538, 9.77, 2.831], [-4.615, 9.77, 2.831], [0.0, 7.105, 2.831], [-3.077, 7.105, 2.831], [1.538, 4.441, 2.831], [-1.538, 4.441, 2.831], [-0.01, 1.771, 4.715], [-7.698, 9.763, 4.711], [-6.158, 12.429, 4.732], [-1.542, 9.77, 4.709], [-4.611, 9.756, 4.721], [-0.004, 7.109, 4.713], [-3.07, 7.094, 4.715], [1.529, 4.445, 4.725], [-1.539, 4.433, 4.714], [1.522, 0.878, 5.334], [-6.164, 8.882, 5.332], [-4.61, 11.527, 5.359], [-4.622, 6.226, 5.332], [-3.061, 8.862, 5.347], [1.527, 6.233, 5.353], [-1.526, 6.199, 5.343], [3.064, 3.56, 5.368], [-0.006, 3.54, 5.341], [1.507, 0.866, 7.213], [-6.178, 8.883, 7.212], [-0.01, 3.528, 7.225], [-4.626, 6.243, 7.21], [-1.506, 6.179, 7.231], [-3.039, 8.836, 7.237], [-3.107, 3.593, 7.245], [-4.616, 11.495, 7.254], [3.032, 3.562, 7.271], [-4.653, 13.29, 7.844], [-6.197, 10.65, 7.843], [1.505, 2.621, 7.853], [-4.636, 8.039, 7.824], [-3.098, 5.418, 7.863], [-1.468, 7.925, 7.865], [0.041, 5.267, 7.88], [-3.031, 10.586, 7.884], [-1.582, 2.728, 7.887], [-4.897, 13.056, 9.69], [-6.282, 10.879, 9.719], [-4.749, 8.275, 9.675], [1.643, 2.45, 9.733], [-3.254, 5.827, 9.736], [-1.232, 7.597, 9.74], [-1.793, 3.14, 9.744], [0.245, 4.99, 9.775], [-2.79, 10.278, 9.776], [-2.976, 8.214, 11.074], [0.976, 6.717, 11.09], [-1.476, 5.667, 11.153], [2.346, 4.105, 11.175], [-4.435, 11.037, 11.147], [-5.108, 6.561, 11.148], [-6.333, 9.087, 11.186], [-8.096, 11.324, 11.189], [-0.116, 3.124, 11.236], [3.591, 2.243, 12.013], [-2.334, 9.845, 13.258], [-3.34, 6.158, 13.266], [0.347, 5.043, 13.294], [-1.975, 3.738, 13.348], [-1.003, 7.42, 13.317], [-4.682, 8.601, 13.36], [-6.081, 11.052, 13.401], [-0.611, 1.318, 13.47], [-3.574, 12.199, 13.566], [1.555, 2.715, 13.627], [-2.847, 7.983, 15.317], [0.81, 6.937, 15.326], [3.588, 2.147, 15.414], [-6.487, 9.043, 15.404], [-0.168, 3.246, 15.461], [-4.206, 10.37, 15.37], [-5.168, 6.658, 15.312], [2.158, 4.586, 15.411], [1.275, 0.81, 15.433], [-1.497, 5.601, 15.325], [-4.678, 8.496, 17.34], [-1.021, 7.456, 17.327], [1.727, 2.703, 17.369], [-3.779, 12.239, 17.315], [-1.993, 3.765, 17.386], [-2.38, 9.831, 17.345], [-3.335, 6.129, 17.328], [-0.586, 1.359, 17.389], [-6.084, 10.917, 17.342], [0.325, 5.096, 17.398], [-2.858, 7.983, 19.344], [0.807, 6.94, 19.382], [3.605, 2.097, 19.295], [-6.554, 9.059, 19.312], [-0.133, 3.224, 19.376], [-4.24, 10.395, 19.31], [-5.178, 6.651, 19.348], [2.181, 4.552, 19.38], [1.308, 0.769, 19.293], [-1.501, 5.607, 19.387], [-4.719, 8.543, 21.263], [-1.033, 7.474, 21.368], [1.758, 2.625, 21.257], [-3.793, 12.248, 21.319], [-1.984, 3.772, 21.387], [-2.423, 9.885, 21.301], [-3.345, 6.156, 21.361], [-0.526, 1.252, 21.208], [-6.093, 10.921, 21.302], [0.338, 5.08, 21.416]]}}, {"contact_face": "(111)", "contact_strains_percent": [-3.3, -3.3], "area_angstrom2": 24.6, "formula": "C24Rh18Sc6Si27", "electron_barrier_eV": 1.75, "hole_barrier_eV": 1.16, "interface_energy_J_per_m2": 0.12, "rough_electron_barrier_at_the_opposite_face_eV": 1.23, "k_mesh": [6, 6, 1], "largest_force_eV_per_angstrom": 0.06, "relaxation_settled": true, "thickest_mixed_layer_angstrom": 2.0, "contact_atoms": 24, "contact_atoms_over_3.6_angstrom_from_the_semiconductors": 12, "structure_from_the_learned_potential": {"lattice_angstrom": [[4.615, 2.664, 0.0], [-4.615, 2.664, 0.0], [0.723, 0.139, 36.316]], "species": ["Rh", "Rh", "Rh", "Sc", "Si", "Sc", "Rh", "Rh", "Rh", "Si", "Si", "Si", "C", "C", "C", "Si", "Si", "Si", "C", "C", "C", "Si", "Si", "Si", "C", "C", "C", "Si", "Si", "Si", "C", "C", "C", "Si", "Si", "Si", "C", "C", "C", "Si", "Si", "Si", "C", "C", "C", "Si", "Si", "Si", "C", "C", "C", "Si", "Si", "Si", "C", "C", "C", "Si", "Si", "Sc", "Rh", "Rh", "Rh", "Rh", "Rh", "Rh", "Sc", "Rh", "Sc", "Rh", "Rh", "Rh", "Sc", "Rh", "Rh"], "cartesian_positions_angstrom": [[-0.001, 1.169, -15.947], [2.365, 2.574, -15.864], [0.032, 3.9, -15.704], [-2.267, 2.587, -15.363], [0.821, 2.281, -14.134], [3.766, 2.64, -13.448], [1.479, 4.082, -12.801], [-0.849, 2.625, -12.521], [1.545, 1.322, -12.17], [1.552, 4.411, -10.467], [-0.032, 1.82, -10.401], [-1.531, 4.423, -10.371], [-3.088, 3.532, -9.776], [3.085, 3.541, -9.768], [0.01, 3.57, -9.734], [-3.08, 3.552, -7.884], [3.08, 3.552, -7.875], [0.005, 3.561, -7.857], [-1.541, 2.666, -7.254], [1.542, 2.662, -7.251], [0.002, 0.007, -7.242], [-1.539, 2.666, -5.355], [0.001, 0.003, -5.349], [1.541, 2.664, -5.353], [1.54, 0.889, -4.718], [-1.538, 0.89, -4.72], [0.001, 3.552, -4.721], [1.538, 0.888, -2.831], [-1.538, 0.888, -2.831], [0.0, 3.553, -2.831], [0.0, 1.776, -2.204], [1.538, 4.441, -2.204], [-1.538, 4.441, -2.204], [0.0, 1.776, -0.317], [1.538, 4.441, -0.317], [-1.538, 4.441, -0.317], [-1.538, 2.664, 0.307], [0.0, 0.0, 0.307], [1.538, 2.664, 0.307], [-1.538, 2.664, 2.2], [0.0, 0.0, 2.2], [1.538, 2.664, 2.2], [0.0, 1.776, 2.831], [1.538, 4.441, 2.831], [-1.538, 4.441, 2.831], [-0.003, 1.773, 4.719], [1.536, 4.44, 4.719], [-1.538, 4.438, 4.719], [1.537, 0.89, 5.349], [-1.544, 0.884, 5.348], [0.002, 3.548, 5.349], [1.541, 0.939, 7.244], [0.046, 3.52, 7.244], [3.028, 3.525, 7.243], [0.0, -0.003, 7.812], [-1.538, 2.661, 7.82], [1.539, 2.661, 7.945], [-4.614, 2.666, 9.638], [-1.537, 2.661, 9.656], [1.541, 2.662, 10.447], [-3.093, 2.661, 11.324], [-0.756, 1.319, 11.327], [-0.763, 4.012, 11.321], [0.782, 1.352, 13.572], [0.783, 3.964, 13.559], [3.044, 2.658, 13.563], [-1.541, 2.665, 13.708], [-2.317, 1.312, 15.899], [-0.003, -0.017, 15.872], [0.005, 2.654, 15.919], [-2.311, 3.986, 15.952], [-0.778, 3.982, 18.283], [1.528, 2.681, 18.19], [-3.063, 2.653, 18.219], [-0.783, 1.343, 18.148]]}, "structure_relaxed_in_r2scan": {"lattice_angstrom": [[4.615, 2.664, 0.0], [-4.615, 2.664, 0.0], [0.712, 0.133, 36.318]], "species": ["Rh", "Rh", "Rh", "Sc", "Si", "Sc", "Rh", "Rh", "Rh", "Si", "Si", "Si", "C", "C", "C", "Si", "Si", "Si", "C", "C", "C", "Si", "Si", "Si", "C", "C", "C", "Si", "Si", "Si", "C", "C", "C", "Si", "Si", "Si", "C", "C", "C", "Si", "Si", "Si", "C", "C", "C", "Si", "Si", "Si", "C", "C", "C", "Si", "Si", "Si", "C", "C", "C", "Si", "Si", "Sc", "Rh", "Rh", "Rh", "Rh", "Rh", "Rh", "Sc", "Rh", "Sc", "Rh", "Rh", "Rh", "Sc", "Rh", "Rh"], "cartesian_positions_angstrom": [[-0.002, 1.173, -15.972], [2.362, 2.572, -15.881], [0.044, 3.889, -15.767], [-2.266, 2.593, -15.322], [0.824, 2.249, -14.13], [3.767, 2.609, -13.494], [1.483, 4.064, -12.812], [-0.834, 2.562, -12.526], [1.584, 1.314, -12.169], [1.551, 4.416, -10.464], [-0.02, 1.815, -10.396], [-1.539, 4.428, -10.354], [-3.092, 3.53, -9.764], [3.085, 3.544, -9.766], [0.009, 3.574, -9.74], [-3.086, 3.557, -7.872], [3.077, 3.556, -7.87], [0.001, 3.568, -7.858], [-1.542, 2.672, -7.253], [1.537, 2.668, -7.249], [-0.003, 0.01, -7.236], [-1.541, 2.667, -5.352], [-0.001, 0.005, -5.346], [1.538, 2.666, -5.351], [1.538, 0.891, -4.72], [-1.54, 0.891, -4.721], [-0.001, 3.554, -4.722], [1.538, 0.888, -2.831], [-1.538, 0.888, -2.831], [0.0, 3.553, -2.831], [0.0, 1.776, -2.204], [1.538, 4.441, -2.204], [-1.538, 4.441, -2.204], [0.0, 1.776, -0.317], [1.538, 4.441, -0.317], [-1.538, 4.441, -0.317], [-1.538, 2.664, 0.307], [0.0, 0.0, 0.307], [1.538, 2.664, 0.307], [-1.538, 2.664, 2.2], [0.0, 0.0, 2.2], [1.538, 2.664, 2.2], [0.0, 1.776, 2.831], [1.538, 4.441, 2.831], [-1.538, 4.441, 2.831], [-0.001, 1.775, 4.722], [1.538, 4.442, 4.722], [-1.538, 4.44, 4.722], [1.539, 0.891, 5.347], [-1.542, 0.887, 5.346], [0.002, 3.55, 5.347], [1.542, 0.938, 7.242], [0.042, 3.524, 7.241], [3.031, 3.53, 7.241], [-0.001, -0.0, 7.797], [-1.538, 2.663, 7.822], [1.538, 2.664, 7.94], [-4.618, 2.664, 9.612], [-1.536, 2.662, 9.653], [1.538, 2.663, 10.455], [-3.097, 2.66, 11.318], [-0.758, 1.315, 11.327], [-0.763, 4.013, 11.322], [0.785, 1.357, 13.586], [0.785, 3.958, 13.567], [3.044, 2.657, 13.586], [-1.541, 2.664, 13.684], [-2.314, 1.31, 15.887], [-0.0, -0.019, 15.868], [0.001, 2.654, 15.908], [-2.304, 3.98, 15.937], [-0.776, 3.987, 18.278], [1.533, 2.681, 18.153], [-3.059, 2.662, 18.198], [-0.794, 1.362, 18.134]]}}], "notes_on_the_results": {"notes": ["in all of its cells the two crystals have mixed, so the interface isn't abrupt: the barrier there is that of the mixed layer found, and not of the contact's own crystal and face, and the interface energy includes the heat of that reaction, as far as this thin cell and short search let it go", "the search could add or remove atoms at the chemical potentials given, as if from a reservoir, and the interface energy includes what that gained; had the two crystals been their only source, with pure elements left over, the same cells would give 0.72 J/m², or less if those elements reacted in turn"]}, "run_times": ["structure search with the learned potential PET-MAD, 3 runs (75 to 234 atoms): 445 to 1,206 s each on 16 vCPUs (AMD EPYC).", "r²SCAN relaxation in our DFT code, 2 runs (75 to 234 atoms): 72 to 678 s each on 16 vCPUs (AMD EPYC, Intel Xeon).", "r²SCAN single point in our DFT code (234 atoms): 1,415 s on 16 vCPUs (AMD EPYC).", "r²SCAN single point in our DFT code (75 atoms): 76 s on 16 vCPUs (Intel Xeon)."]}